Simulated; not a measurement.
{"formula": "AgRhS2", "space_group": "P2_1/m", "property": "elastic stiffness", "method": {"name": "r²SCAN, from the stresses under strains of about 1% with the atoms relaxed, at 0 K", "program": "dft", "known_error": "In our tests of r²SCAN on semiconductors and insulators without moments, the bulk modulus was typically 6% from the measured one (167 crystals), and the shear modulus 4%, mostly too high (57)."}, "notes": ["The constants are the independent ones, in Voigt's notation, with x along a and y in the plane of a and b.", "The first three moduli are a polycrystal's, as Hill's means of Reuss's and Voigt's bounds, and they give the sound speeds and the Debye temperature. The hydrostatic bulk modulus is a single crystal's, in the limit of zero pressure. The minimum conductivity is Cahill's estimate of what vibrations alone would carry in the same solid fully disordered, at high temperature, and isn't the crystal's.", "An elastically stable crystal can still have unstable vibrations.", "The remaining notes are on the crystal's structure and ground state.", "r²SCAN puts Cu's and Ag's filled d levels too high, so such a compound's gap is typically 0.6 to 1.1 eV too narrow, and can close."], "caution": "Some of these results are doubtful; see the notes after them.", "values": {"bulk_modulus_GPa": 98.4, "shear_modulus_GPa": 25.3, "young_modulus_GPa": 69.8, "poisson_ratio": 0.38, "elastically_stable": true, "elastic_constants_GPa": {"C11": 139, "C12": 56.5, "C13": 71.7, "C22": 139, "C23": 70.6, "C33": 249, "C44": 8.5, "C55": 8.7, "C66": 42.2, "C15": 0.5, "C25": -0.8, "C35": -0.1, "C46": -0.7}, "density_g_per_cm3": 5.9, "hydrostatic_bulk_modulus_GPa": 94.2, "bulk_modulus_bounds_GPa": [94.2, 103], "shear_modulus_bounds_GPa": [16.8, 33.7], "universal_anisotropy_index": 5.1, "bulk_over_shear_modulus": 3.9, "young_moduli_along_x_y_z_GPa": [107, 108, 197], "linear_compressibilities_along_x_y_z_per_TPa": [4.61, 4.63, 1.38], "longitudinal_sound_speed_km_per_s": 4.73, "transverse_sound_speed_km_per_s": 2.07, "mean_sound_speed_km_per_s": 2.34, "debye_temperature_K": 259, "minimum_lattice_thermal_conductivity_W_per_m_K": 0.68}, "structure": {"cell": {"a": 6.127, "b": 3.534, "c": 7.43, "beta": 105.97}, "sites": [["Ag", "2e", 0.2211, 0.25, 0.001], ["Rh", "2e", 0.7501, 0.25, 0.4971], ["S", "2e", 0.1362, 0.25, 0.6691], ["S", "2e", 0.3576, 0.25, 0.333]], "relaxed_in": "r²SCAN", "starting_structure": "a calculated one from the Open Quantum Materials Database"}, "ground_state": {"method": "r²SCAN", "program": "dft", "energy_above_hull_meV_per_atom": 0, "magnetic_order": "none"}, "notes_on_the_results": {"notes": ["The crystal is so anisotropic that its polycrystal's shear modulus, and what follows from that, is only a rough guide."]}, "run_times": {"this_property": ["r²SCAN relaxation in a fixed cell for the elastic constants, 9 runs (8 atoms, 120 k-points): from 8 s to 12 s (both of those: 4 steps) on 16 vCPUs (AMD EPYC), summing to 84 s."]}}